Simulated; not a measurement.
{"material": "amorphous Zn₅₆In₂₄Si₂₀ oxide", "family": "amorphous oxide semiconductors", "design": {"base": "Zn", "second": "Si", "second_percent": 20, "third": "In", "third_percent": 24, "fourth": null, "fourth_percent": 0}, "nominal_atomic_percent": {"In": 10.34, "O": 56.9, "Si": 8.62, "Zn": 24.14}, "method": "One cell of this glass, which learned potentials quenched from the melt and DFT then relaxed. One cell's values scatter about the glass's. Springs kept the hot anions from pairing. So fast a quench leaves more disorder than a real glass has, and the composition may really crystallise or unmix. VASP then calculated the cells in r²SCAN+rVV10 at one k-point, without spin. A cell counts as relaxed if no force is over 0.15 eV/Å. A learned potential proposes how the ions follow a strain or a field, and directions in which it slides are pinned. That can leave one cell's modulus a fifth too high. The moduli are Voigt's averages, an upper bound. Neighbours are counted within 1.32 times the cation's usual distance to its three nearest anions, and their means are over the cations. The mean bond length averages each kind of bond's median. The formation energy is from the elements' crystals and molecules, whose runs had their own cutoff and k-meshes, with no correction. The electrons' responses are plain r²SCAN's. ε∞ is from our DFT code, by perturbation theory on a 3×3×3 mesh, with the cells as VASP had relaxed them. The ions' part of κ is VASP's, with Born charges from a finite field at one k-point. The spectrum is VASP's, of independent electrons on a 3×3×3 mesh, with the empty bands raised by HSE06's shift. Tauc's line is fitted where α is 30,000 to 200,000 per cm, and no gap is given where it ends well below the cells' lowest transitions. The index is at 633 nm, from our DFT code's ε∞, with that spectrum's dispersion.", "check_against_measurements": {"summary": "Against measurements on dense films and bulk glasses of oxides and oxynitrides, this method's mean error, and its root-mean-square error in a change, were: density 1% low and 5% (45 cases); Young's modulus 18% low and 21% (29 cases); index 1% high and 3% (34 cases); dielectric constant κ 3% low and 37% (76 cases); Tauc gap 13% low and 23% (31 cases, and 1 with no value). Over amorphous materials of all sorts, they were 1% high and 2% for 50 bond lengths, and 1% high and 13% for 53 coordination numbers. No formation energy or thermal conductivity was compared. Those cases had ε∞ from VASP's finite field at one k-point, so the index and κ with our DFT code's ε∞ haven't been compared with measurements.", "properties": {"density": {"bar": "met", "least_change_taken_as_resolved": "12%"}, "Young's modulus": {"bar": "missed, with an error in a change of 21% (23% among films), against a bar of 11% and 64% for predicting no change", "least_change_taken_as_resolved": "26%"}, "refractive index": {"bar": "missed, with an error in a change of 4.1% among films, against a bar of 3.5% and 19% for predicting no change", "least_change_taken_as_resolved": "7%"}, "dielectric constant κ": {"bar": "missed, with an error in a change of 37% (45% among films), against a bar of 15% and 90% for predicting no change", "least_change_taken_as_resolved": "57%"}, "mean bond length": {"bar": "missed, with an error in a change of 2.7% among films, against a bar of 2% and 22% for predicting no change", "least_change_taken_as_resolved": "4%"}, "mean coordination number": {"bar": "missed, with an error in a change of 13% (15% among films), against a bar of 10% and 69% for predicting no change", "least_change_taken_as_resolved": "17%"}}}, "atoms_in_the_cell": {"In": 10, "O": 54, "Si": 8, "Zn": 23}, "density_g_per_cm3": 5.273, "youngs_modulus_gpa": 84.792, "mean_coordination": 4.463, "mean_bond_length_angstrom": 1.968, "formation_energy_ev_per_atom": -1.949, "static_dielectric_constant": 13.52, "refractive_index": 1.973, "bulk_modulus_gpa": 92.121, "shear_modulus_gpa": 31.484, "electronic_dielectric_constant": 3.74, "hse06_gap_between_levels_at_gamma_ev": 2.763, "failures": [], "structure_from_the_learned_potential": {"cubic_cell_side_angstrom": 10.602, "positions_angstrom": {"In": [[4.799, 7.305, 3.575], [9.684, 6.817, 1.281], [3.198, 8.965, 9.148], [2.01, 4.645, 6.694], [5.327, 4.49, 5.263], [0.527, 9.696, 1.178], [7.97, 2.397, 5.81], [3.179, 0.886, 1.54], [10.356, 3.768, 9.552], [8.442, 5.384, 6.834]], "O": [[0.325, 9.054, 4.933], [2.797, 7.952, 4.592], [9.166, 5.53, 2.917], [1.436, 0.802, 0.294], [4.542, 6.477, 5.629], [5.808, 7.429, 10.162], [7.423, 5.471, 0.526], [8.881, 6.99, 5.662], [1.698, 4.556, 8.811], [7.208, 5.793, 8.517], [9.535, 10.097, 10.049], [4.821, 4.486, 9.962], [8.549, 8.307, 2.435], [4.923, 1.219, 2.693], [6.298, 2.411, 4.533], [6.134, 9.965, 7.352], [1.678, 10.14, 8.517], [3.786, 3.709, 4.132], [8.865, 4.112, 4.976], [1.675, 2.668, 6.132], [6.992, 0.014, 0.13], [10.473, 7.583, 8.261], [6.489, 2.418, 9.231], [2.283, 0.955, 3.65], [6.755, 3.153, 2.027], [4.28, 10.253, 10.388], [2.825, 7.243, 10.158], [2.978, 2.955, 1.12], [8.97, 2.614, 0.119], [9.972, 0.28, 2.402], [0.004, 3.284, 3.081], [5.721, 8.681, 2.401], [0.736, 7.501, 2.424], [0.292, 1.792, 8.785], [6.431, 5.928, 3.87], [2.502, 9.46, 1.987], [0.002, 5.417, 0.097], [8.669, 9.099, 7.851], [9.865, 1.475, 5.281], [0.207, 8.128, 10.528], [5.245, 9.156, 4.936], [7.944, 9.925, 5.393], [8.158, 1.034, 7.462], [4.157, 0.682, 6.087], [0.657, 5.298, 4.729], [8.414, 7.643, 10.071], [3.794, 6.151, 2.042], [2.159, 6.706, 6.893], [9.694, 3.919, 7.583], [6.82, 4.01, 6.639], [4.081, 3.919, 6.99], [3.834, 8.729, 7.037], [2.973, 1.808, 8.981], [7.483, 0.703, 2.961]], "Si": [[7.182, 6.575, 9.916], [6.377, 1.888, 2.971], [1.588, 0.96, 9.277], [7.752, 10.12, 6.999], [10.019, 4.553, 3.941], [9.604, 8.587, 9.313], [3.317, 7.424, 6.066], [4.884, 9.858, 6.311]], "Zn": [[10.116, 8.243, 6.511], [3.358, 2.114, 7.117], [9.776, 2.115, 1.77], [6.653, 9.726, 3.745], [8.124, 7.175, 3.942], [3.922, 1.776, 4.384], [3.436, 4.248, 2.362], [5.8, 9.12, 0.571], [7.251, 4.983, 2.445], [4.411, 6.156, 0.077], [5.706, 4.066, 8.291], [2.407, 7.479, 1.533], [0.78, 7.184, 4.297], [10.534, 2.181, 6.961], [1.102, 6.453, 9.377], [1.998, 9.668, 3.953], [9.591, 10.377, 4.316], [7.044, 3.504, 0.095], [5.498, 0.98, 9.796], [3.092, 3.622, 9.893], [8.363, 1.047, 9.548], [8.243, 10.028, 1.48], [0.937, 2.108, 4.353]]}}, "structure_relaxed_by_dft": {"cubic_cell_side_angstrom": 10.561, "positions_angstrom": {"In": [[4.79, 7.287, 3.577], [9.642, 6.797, 1.264], [3.124, 8.906, 9.111], [1.97, 4.617, 6.671], [5.307, 4.485, 5.247], [0.543, 9.62, 1.244], [7.944, 2.4, 5.772], [3.172, 0.863, 1.531], [10.287, 3.75, 9.522], [8.433, 5.389, 6.807]], "O": [[0.352, 9.029, 4.93], [2.795, 7.904, 4.593], [9.135, 5.541, 2.909], [1.424, 0.752, 0.302], [4.553, 6.459, 5.656], [5.762, 7.411, 10.09], [7.379, 5.474, 0.532], [8.851, 7.001, 5.643], [1.69, 4.507, 8.785], [7.187, 5.782, 8.478], [9.463, 10.066, 10.044], [4.858, 4.417, 9.968], [8.558, 8.312, 2.422], [4.914, 1.196, 2.667], [6.253, 2.391, 4.518], [6.126, 9.921, 7.338], [1.605, 10.074, 8.456], [3.761, 3.711, 4.128], [8.833, 4.108, 4.944], [1.666, 2.646, 6.099], [6.925, 0.029, 0.125], [10.384, 7.492, 8.229], [6.45, 2.383, 9.15], [2.294, 0.958, 3.63], [6.7, 3.173, 2.02], [4.225, 10.193, 10.331], [2.82, 7.17, 10.112], [2.961, 2.924, 1.111], [8.892, 2.629, 0.129], [9.964, 0.296, 2.408], [0.014, 3.29, 3.043], [5.739, 8.625, 2.387], [0.738, 7.484, 2.396], [0.257, 1.781, 8.773], [6.415, 5.918, 3.876], [2.542, 9.399, 2.009], [10.56, 5.383, 0.118], [8.663, 9.086, 7.824], [9.82, 1.472, 5.244], [0.237, 8.119, 10.458], [5.229, 9.127, 4.909], [7.909, 9.896, 5.358], [8.148, 1.049, 7.423], [4.155, 0.682, 6.074], [0.67, 5.285, 4.719], [8.379, 7.632, 10.052], [3.805, 6.122, 2.048], [2.145, 6.677, 6.906], [9.682, 3.913, 7.538], [6.808, 4.011, 6.602], [4.054, 3.909, 6.975], [3.82, 8.7, 7.025], [2.943, 1.762, 8.945], [7.49, 0.733, 2.923]], "Si": [[7.147, 6.569, 9.874], [6.356, 1.89, 2.947], [1.547, 0.927, 9.247], [7.736, 10.094, 6.968], [9.991, 4.55, 3.916], [9.567, 8.567, 9.278], [3.309, 7.384, 6.075], [4.874, 9.815, 6.297]], "Zn": [[10.122, 8.218, 6.491], [3.334, 2.098, 7.092], [9.707, 2.111, 1.764], [6.631, 9.72, 3.709], [8.101, 7.182, 3.927], [3.925, 1.778, 4.379], [3.418, 4.219, 2.351], [5.747, 9.088, 0.564], [7.223, 4.987, 2.437], [4.413, 6.104, 0.082], [5.686, 4.052, 8.233], [2.425, 7.432, 1.523], [0.795, 7.167, 4.269], [10.493, 2.129, 6.934], [1.098, 6.397, 9.338], [2.038, 9.645, 3.981], [9.558, 10.327, 4.285], [6.893, 3.507, 0.082], [5.446, 0.943, 9.701], [3.093, 3.589, 9.847], [8.303, 1.072, 9.513], [8.236, 10.003, 1.418], [0.934, 2.106, 4.317]]}}, "run_times": ["r²SCAN response to a field in our DFT code, 4 runs (95 to 100 atoms): 24 to 33 s each on one H100."]}